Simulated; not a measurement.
{"formula": "Ra3U4O12", "space_group": "C2/m", "property": "Bader charges", "method": {"name": "r²SCAN+U (U = 1 eV on uranium), with Bader's analysis of the density", "program": "our DFT code", "known_error": "In our tests on over 100 crystals, our DFT code's and VASP's mean charges of an element differed by 0.01 e in the median, and by about 0.3 e at most, in perchlorates, where our DFT code's match a calculation with all the electrons."}, "notes": ["Sites are numbered by element in the order of the structure's list, and are given only where an element's atoms differ by 0.05 e or more.", "A Bader charge is not an oxidation state: in a salt it's usually smaller, and in an alloy it also counts how the atoms share the space.", "Our own script averages the atoms' charges, and gives any maximum of the density on a bond between two like atoms of a non-metal or metalloid to those atoms.", "The values leave out spin–orbit coupling.", "The remaining notes are on the crystal's structure and ground state.", "Nearly all the compounds of Ra from which the hull is built are copies of like elements' compounds, so a missing competing phase is likelier than usual.", "The ground state's moments on uranium are the spins alone, without the orbital moments that spin–orbit coupling brings. The real moments on uranium, and their order, may be quite different, or they may vanish.", "In our tests on UO₂, CeO₂ and CeF₃, the gap in r²SCAN+U was about 1 to 3 eV too narrow (against the measured gaps in Chen and Kaltsoyannis, J. Phys. Chem. C 126, 11426, 2022; Lukens et al., Chemical Science, 2023; and Itoh et al., Journal of Luminescence, 2009).", "With spin–orbit coupling a gap in r²SCAN+U is usually too narrow, so it needn't be nearer the real one than the gap without.", "r²SCAN+U can choose the wrong magnetic order, or give one to a crystal that really has none.", "With a U, an order of the f orbitals can distort a crystal far more than it really does."], "caution": "The crystal's structure or ground state is in some doubt; see the notes after the results.", "values": {"mean_charges_e": {"Ra": 1.63, "U": 2.69, "O": -1.3}, "charges_of_unlike_sites_e": {"U1": 2.8, "U2": 2.58}, "mean_basin_volumes_Å3": {"Ra": 26.8, "U": 16.4, "O": 15.8}}, "structure": {"cell": {"a": 12.416, "b": 8.818, "c": 8.848, "beta": 134.55}, "sites": [["Ra", "2a", 0, 0, 0], ["Ra", "2b", 0, 0.5, 0], ["Ra", "2c", 0, 0, 0.5], ["U", "4e", 0.25, 0.25, 0], ["U", "4f", 0.25, 0.25, 0.5], ["O", "4i", 0.2369, 0, 0.4972], ["O", "4i", 0.2418, 0, 0.9862], ["O", "8j", 0.0078, 0.2404, 0.7698], ["O", "8j", 0.2405, 0.2622, 0.2329]], "relaxed_in": "r²SCAN+U (U = 1 eV on uranium)", "starting_structure": "a guess, made by putting other elements into another crystal's structure, with its cell estimated from like compounds, by learned potentials and a fit to DFT's volumes"}, "ground_state": {"method": "r²SCAN+U", "program": "our DFT code", "energy_above_hull_meV_per_atom": 38, "magnetic_order": "antiferromagnetic"}, "notes_on_the_results": {"notes": ["The basins leave out 3% of the cell, where the density is under 0.001 electrons per bohr³.", "The remaining notes are on the crystal's structure and ground state.", "The crystal's structure is within 0.1 Å of space group Fmmm.", "The crystal's relaxation began in space group Im-3 with 19 atoms in the primitive cell, and didn't keep that symmetry.", "The ground state's band edges weren't searched for again with spin–orbit coupling, so its gap with that may be too wide."]}, "run_times": {"this_property": ["Our DFT code, r²SCAN+U single point with Bader charges (38 atoms, 75 k-points, spin-polarised): 7.4 min on 16 vCPUs (Intel Xeon)."]}}